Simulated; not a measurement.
{"property": "capture of carriers at a defect's level", "host": "silicon", "formula": "Si", "space_group": "Fd-3m", "defect": "Ge on a site of Si next to an interstitial Si", "symbol": "Ge_Si–Si_i", "level": "(+1/0)", "method": "Every value is calculated by DFT, and not measured, in our plane-wave PAW DFT code. Each is under its method's name: the screened hybrid HSE06; DD-r²SCAN, which is r²SCAN with a share of 1/ε∞ = 0.089 of unscreened exact exchange; the middle-range hybrid HISS; or plain r²SCAN, whose gap is too narrow. The cell has 216 sites, on r²SCAN's lattice, with a shifted 2×2×2 k-mesh and smooth cutoffs centred on 300 eV (HSE06 and HISS) and 360 eV (DD-r²SCAN and r²SCAN). Each charge's start came from a search of many sites, shapes and spins in r²SCAN and HSE06, on an earlier build. HSE06 relaxed those starts. To find two states that a downhill path joins, one charge's structure is then given the other charge and relaxed. Each method relaxed both states at those spins, and followed each along the line through the minima, with closed shells kept unpolarised. Lower electronic states were searched for at both minima's structures, and not at the other points. The points take a looser SCF tolerance than the default, which moved a test's energy by under 0.2 meV. Where the carrier leaves its orbital on the defect, the difference of the two curves is extended as a straight line. Levels have Kumagai and Oba's correction (Phys. Rev. B 89, 195205), and count from that method's own band edges. Cross-sections follow Alkauskas, Yan and Van de Walle (Phys. Rev. B 90, 075202), on each method's anharmonic curves. All take HSE06's electron–phonon coupling with the bands within 26 meV of the edge, uncorrected for the cell's charge, and a point charge's Sommerfeld factor at HSE06's harmonic mean mass. That analysis is by our own code. There is no spin–orbit coupling, dispersion term, vibrational entropy or narrowing of the gap by vibrations.", "lab_check": {"result": "This kind missed most of the marks that were set before it was compared with measurements. Only its levels passed. The figures are HSE06's, mostly for Si, Ge and GaN, and no gate oxide or silicon nitride was checked.", "levels": "Passed in HSE06 and DD-r²SCAN, and missed in the other two. 55 of 57 were found, and missed by 0.13 eV on average (10% of the gap), and by up to 0.67. DD-r²SCAN's missed by 0.13, HISS's by 0.18 and r²SCAN's by 0.28. Differences within a host missed by 0.14 eV, which is 90% of their mean size, though those over 0.2 eV had the right sign in 93% of pairs. The only three in oxides (Ga₂O₃ and ZnO) were all about 0.4 eV too shallow (34 to 71% of their depth). HSE06's gaps of GaN and AlN are 8% too narrow, and the other hybrids' 5 to 16% too wide. Oxides' gaps may be further off.", "relaxation_energies": "Missed. 20 were too large by 0.17 eV on average (53% of the measured mean), as an offset and not a factor, and the other hybrids' were larger still. In GaN about 0.07 eV of that comes from how the measured ones are defined. Changes within a host were good to 28%, and those over 0.1 eV had the right sign in 96% of pairs. Ten phonon energies were 37% too low, largely as they leave out the ions beyond the cell.", "light": "Missed. All 16 energies were too low, by 0.45 eV on average (17%; DD-r²SCAN's missed by 12% and HISS's by 11%) and by up to 1.3 in ZnO, though changes over 0.2 eV within a host all had the right sign. Ten widths in GaN were within 11% on average, but their order was unreliable.", "cross_sections": "Missed badly. 30 of 44 got a value. The 16 that release under three times their relaxation energy were off by a median factor of 10, and by up to 10⁵. The other 14 were off by a median factor of about 6,000, and by up to 10¹⁰ or more, nearly all too low, as were all 7 at attractive centres.", "barriers": "Missed. The cross-sections' own had a value for only 11, which missed by 0.02 eV on average, or as much as their size. Of the 16 classical barriers on the curves, 8 were under 0.1 eV, and the rest were 0.12 to 2.3 eV. So a high barrier or a small cross-section here doesn't show that the real capture is slow."}, "known_error": "A random sample, of 69 levels of 25 defects, was repeated in HSE06 in a cell about twice as large, at one k-point. In gaps over 2 eV the levels moved by 0.3% of the gap on average, the relaxation energies by 1.5% of their mean and the barriers by 5% of theirs. In narrower gaps those were 1.3%, 7% and 27%, the last mostly in a few cases. Cross-sections typically moved under twofold, but at worst by over 10⁵ (in Ge). By the later, fuller set of those repeats, about one in nine distances between the minima, and one in seven Huang–Rhys factors, moved by 10% or more. Searching 26 crossings in all coordinates changed their barriers by about 20% of their mean, and lowered 5 by over 0.1 eV. In a small cell, VASP's HSE06 repeated 172 sums of the two relaxation energies to 0.3% of their mean in the wider gaps, and to 0.5% in the narrower. In one more it ended in another electronic state, and was 55% higher. A barrier that rests on an extended curve is rough. Searching 61 defects again, with three times the random moves, found a lower state at 7 of their 183 stable charges (4%).", "definitions": "Q is the mass-weighted distance along the straight line from the higher charge's minimum (x = 0) to the lower's (x = 1). A charge's relaxation energy is its energy at the other's structure above its own minimum. Its phonon energy is from the cell's curvature along Q about that minimum, and its Huang–Rhys factor counts the phonons in its relaxation. A barrier on the curves is the least classical energy at which the two states meet, with the carrier at its band's edge. Tunnelling or a crossing off the line can make a real activation energy far lower, and a repulsive centre's field adds to it. Marcus's is (released − λ)²/4λ, for the mean relaxation energy λ, where the two are within twofold. A capture is inverted if it releases more than the final charge's relaxation energy. Light's energies are vertical ones, between the level and that band's edge. They're given where they lie in the gap and both charges keep the carrier on the defect, and don't show that it glows. A width is at half height, for a Gaussian. It takes one vibration along the line for all those in the cell, and so is narrower than they would give wherever soft and stiff ones both take part. A cross-section is for direct capture by many phonons alone, into one final structure, and is the coefficient over √(3kT/m), with the density-of-states mass. It leaves out capture through excited or hydrogen-like states, other vibrations, Auger capture and light, so a real one can be far larger. The carrier is taken to be in its band, though many oxides trap holes by themselves. A host's atom between the sites, with an empty site beside it, has sometimes just swung aside by about 1 Å, with its bonds whole. A small v is a vacancy.", "notes_with_values_in_HSE06_unless_they_name_another_method": ["Some of these results are doubtful; see the notes after them."], "band_gap_eV": {"HSE06": 1.14, "DD-r²SCAN": 1.15, "HISS": 1.42, "r²SCAN": 0.77}, "level_above_valence_band_eV": {"HSE06": 0.75, "DD-r²SCAN": 0.7, "HISS": 0.94, "r²SCAN": 0.47}, "distance_between_the_minima_u½Å": {"HSE06": 4.98, "DD-r²SCAN": 4.18, "HISS": 3.99, "r²SCAN": 4.48}, "longest_move_of_an_atom_Å": {"HSE06": 0.85, "DD-r²SCAN": 0.72, "HISS": 0.69, "r²SCAN": 0.78}, "states": [{"charge": 1, "net_spin_μB": 1, "structure_in_HSE06": "One Si lies between the sites, with 9 Si at 2.41 to 3.07 Å and 1 Ge at 3.10 Å. One Ge lies on a 4-fold site of Si, with 4 Si at 2.39 to 2.43 Å. Those two atoms are 3.10 Å apart.", "relaxation_energy_eV": {"HSE06": 0.34, "DD-r²SCAN": 0.46, "HISS": 0.4, "r²SCAN": 0.35}, "phonon_energy_meV": {"HSE06": 19, "DD-r²SCAN": 18, "HISS": 19, "r²SCAN": 18}, "Huang_Rhys_factor": {"HSE06": 18.0, "DD-r²SCAN": 25.0, "HISS": 21.0, "r²SCAN": 20.0}}, {"charge": 0, "net_spin_μB": 0, "structure_in_HSE06": "One Si lies between the sites, with 6 Si at 2.38 to 2.39 Å. One Ge lies on a 4-fold site of Si, with 4 Si at 2.38 to 2.39 Å. Those two atoms are 3.71 Å apart.", "relaxation_energy_eV": {"HSE06": 0.21, "DD-r²SCAN": 0.22, "HISS": 0.24, "r²SCAN": 0.19}, "phonon_energy_meV": {"HSE06": 12, "DD-r²SCAN": 12, "HISS": 13, "r²SCAN": 12}, "Huang_Rhys_factor": {"HSE06": 17.0, "DD-r²SCAN": 18.0, "HISS": 19.0, "r²SCAN": 16.0}}], "electron_capture": {"reaction": "Ge_Si–Si_i(+1) + e⁻ → Ge_Si–Si_i(0)", "centre": "attractive", "energy_released_eV": {"HSE06": 0.39, "DD-r²SCAN": 0.45, "HISS": 0.48, "r²SCAN": 0.3}, "barrier_rests_on_an_extended_curve_in": "HSE06, DD-r²SCAN, HISS and r²SCAN", "barrier_on_the_curves_eV": {"HSE06": 0.14, "DD-r²SCAN": 0.19, "HISS": "0.2 to 0.3, by where the extension begins", "r²SCAN": 0.07}, "Marcus's_barrier_eV": {"HSE06": 0.01, "HISS": 0.02, "r²SCAN": 0.0}, "emitted_light_eV": {"HSE06": 0.18, "DD-r²SCAN": 0.23, "HISS": 0.24, "r²SCAN": 0.12}, "its_width_at_0_K_eV": {"HSE06": 0.09, "DD-r²SCAN": 0.09, "HISS": 0.11, "r²SCAN": 0.08}, "absorbed_light_that_frees_the_carrier_eV": {"HSE06": 0.73, "DD-r²SCAN": 0.92, "HISS": 0.88, "r²SCAN": 0.65}, "doubts_on_the_cross_section": "An attractive centre often captures much faster through its hydrogen-like states.", "direct_multiphonon_cross_section_at_300_K_cm²": {"HSE06": 4.6e-15, "DD-r²SCAN": 1.3e-15, "r²SCAN": 2.2e-14}, "its_range_among_the_hybrids_in_decades": 0.5, "in_HSE06": {"coupling_eV_per_u½Å": 0.037, "coupling_taken_at": "Ge_Si–Si_i(+1)", "Sommerfeld_factor_at_300_K": 7.4, "coefficient_at_300_K_cm³_per_s": 9.6e-08, "cross_section_cm²": {"150 K": 1.8e-15, "450 K": 7.7e-15}, "its_activation_energy_near_300_K_eV": 0.04}}, "hole_capture": {"reaction": "Ge_Si–Si_i(0) + h⁺ → Ge_Si–Si_i(+1)", "centre": "neutral", "energy_released_eV": {"HSE06": 0.75, "DD-r²SCAN": 0.7, "HISS": 0.94, "r²SCAN": 0.47}, "barrier_rests_on_an_extended_curve_in": "HSE06, DD-r²SCAN, HISS and r²SCAN", "barrier_on_the_curves_eV": {"HSE06": 0.01, "DD-r²SCAN": 0.04, "HISS": 0.12, "r²SCAN": 0.0}, "Marcus's_barrier_eV": {"HSE06": 0.2, "HISS": 0.3, "r²SCAN": 0.04}, "emitted_light_eV": {"HSE06": 0.41, "DD-r²SCAN": 0.23, "HISS": 0.54, "r²SCAN": 0.12}, "its_width_at_0_K_eV": {"DD-r²SCAN": 0.18}, "absorbed_light_that_frees_the_carrier_eV": {"HSE06": 0.96, "DD-r²SCAN": 0.91, "HISS": 1.18, "r²SCAN": 0.66}, "direct_multiphonon_cross_section_at_300_K_cm²": {"HSE06": 9e-15, "DD-r²SCAN": 3.4e-15, "HISS": 2e-16, "r²SCAN": 9.5e-15}, "its_range_among_the_hybrids_in_decades": 1.7, "in_HSE06": {"coupling_eV_per_u½Å": 0.0085, "coupling_taken_at": "Ge_Si–Si_i(+1)", "Sommerfeld_factor_at_300_K": 1.0, "coefficient_at_300_K_cm³_per_s": 1.4e-07, "cross_section_cm²": {"150 K": 1.2e-14, "450 K": 6.9e-15}, "its_activation_energy_near_300_K_eV": -0.01}}, "agreement_between_methods": {"the_level_lies": {"in the gap's upper half": "HSE06, DD-r²SCAN, HISS and r²SCAN"}, "the_lower_barrier_on_the_curves_is": {"the hole's": "HSE06, DD-r²SCAN and r²SCAN"}, "the_electron's_capture_is": {"inverted": "HSE06, DD-r²SCAN, HISS and r²SCAN"}, "the_hole's_capture_is": {"inverted": "HSE06, DD-r²SCAN, HISS and r²SCAN"}, "range_of_λ_among_the_hybrids_as_percent_of_its_mean": 21}, "atoms_in_HSE06": {"orbital_that_takes_the_carrier": "By Löwdin's projections at x = 0.5 and one k-point, which can make like atoms differ, it has 37% on Si1 (mostly p), and 7% on the half of the atoms that is furthest from the defect.", "bonds_and_near_distances_that_change_most_Å_from_+1_to_0": ["Si1–Si10 2.530 → 2.394", "Si1–Si9 2.528 → 2.394", "Si1–Si8 2.510 → 2.381", "Si7–Ge1 2.429 → 2.378", "Si12–Si5 2.380 → 2.338", "Si11–Si4 2.380 → 2.339"], "columns": "atom | place at x = 0, in Å from the defect's middle | move to x = 1, in Å | moments at x = 0 and 1, in μB", "nearest_atoms": ["Si1 | 0.13 -1.54 0.13 | 0.49 -0.49 0.49 | 0.21 0.00", "Ge1 | -0.13 1.54 -0.13 | -0.01 -0.02 -0.01 | 0.02 0.00", "Si2 | -1.53 2.88 1.26 | 0.01 -0.01 -0.01 | 0.01 0.00", "Si3 | 1.26 2.88 -1.53 | -0.01 -0.01 0.01 | 0.01 0.00", "Si4 | 1.30 -2.68 -1.64 | -0.07 0.07 0.05 | 0.05 0.00", "Si5 | -1.64 -2.68 1.30 | 0.05 0.07 -0.07 | 0.05 0.00", "Si6 | -1.49 0.07 -1.49 | 0.01 0.00 0.01 | 0.02 0.00", "Si7 | 1.31 0.22 1.31 | -0.06 -0.04 -0.06 | 0.05 0.00", "Si8 | -0.13 -4.02 -0.12 | -0.04 -0.11 -0.04 | 0.04 0.00", "Si9 | 2.63 -1.26 -0.13 | 0.10 0.04 -0.04 | 0.04 0.00", "Si10 | -0.13 -1.26 2.63 | -0.04 0.04 0.10 | 0.04 0.00", "Si11 | -0.13 -1.26 -2.91 | -0.01 0.01 0.01 | 0.02 0.00", "Si12 | -2.91 -1.26 -0.13 | 0.01 0.01 -0.01 | 0.02 0.00"]}, "curves_in_HSE06": {"columns": "x | Q in u½Å | the cell's energy in eV above its own minimum, of Ge_Si–Si_i(+1) | of Ge_Si–Si_i(0). Brackets mark a point that the curve leaves out, as one charge's electrons are changing their state there or before it, and a dash one that wasn't obtained.", "points": ["-1.07 | -5.34 | 2.653 | –", "-0.94 | -4.69 | 1.722 | –", "-0.65 | -3.26 | 0.641 | (1.033)", "-0.35 | -1.75 | 0.163 | (0.521)", "0.00 | 0.00 | 0.000 | 0.207", "0.12 | 0.62 | 0.016 | 0.148", "0.25 | 1.25 | 0.060 | 0.107", "0.38 | 1.87 | 0.125 | 0.077", "0.50 | 2.49 | 0.206 | 0.054", "0.62 | 3.11 | 0.298 | 0.035", "0.75 | 3.74 | 0.397 | 0.018", "0.88 | 4.36 | (0.454) | 0.005", "1.00 | 4.98 | (0.344) | 0.000", "1.35 | 6.73 | (0.134) | 0.079", "1.70 | 8.48 | (0.261) | 0.442", "2.05 | 10.23 | (0.985) | 1.328", "2.34 | 11.65 | – | 2.757"]}, "host_crystal": {"primitive_cell_Å": ["0.0000 2.7221 -2.7221", "-2.7221 -2.7221 0.0000", "0.0000 2.7221 2.7221"], "supercell_matrix": [[-3, -6, -3], [-3, 0, 3], [-3, 0, -3]], "nearest_image_Å": 16.3, "means_over_directions_in_HSE06": {"optical_permittivity": 11.22, "static_permittivity": 11.2}, "masses_of_one_band_and_valley_in_HSE06": {"electron": {"density_of_states": 0.32, "harmonic_mean": 0.26}, "hole": {"density_of_states": 0.57, "harmonic_mean": 0.22}}}, "notes_on_the_results": {"notes_with_values_in_HSE06_unless_they_name_another_method": ["Ge_Si–Si_i(+1) is never the lowest charge (a negative U), by at least 0.10 eV: +2 and 0 are equal at 0.61 eV from the valence band's edge.", "This Ge_Si–Si_i(0) lies 0.23 eV above the lowest that was found at that charge, and so is metastable. The level between the two charges' lowest states is at 0.52 eV from the valence band's edge.", "In Ge_Si–Si_i(0) the parts have moved apart.", "In HSE06, HISS and r²SCAN the carrier changes its orbital on the defect between the minima. The curves keep to one orbital, so barriers beyond that change are less sure.", "In HSE06, DD-r²SCAN, HISS and r²SCAN an atom moves by over 0.6 Å, so one straight vibration describes the change only roughly."]}, "run_times": ["HSE06 relaxation and search for lower electronic states in our DFT code, 4 runs (217 atoms): 27 to 43 s each on one H100.", "HSE06 in our DFT code: both charges' relaxations, the points of both curves, and the searches for lower electronic states (217 atoms): 421 s on one H100.", "HSE06 relaxation of the perfect supercell, and band edges in the primitive cell, in our DFT code (216 atoms): 23 s on one H200.", "HSE06 electron–phonon couplings with the band edges in our DFT code (217 atoms): 158 s on one H100.", "DD-r²SCAN in our DFT code: both charges' relaxations, the points of both curves, and the searches for lower electronic states (217 atoms): 573 s on one H100.", "DD-r²SCAN relaxation of the perfect supercell, and band edges in the primitive cell, in our DFT code (216 atoms): 19 s on one H200.", "HISS in our DFT code: both charges' relaxations, the points of both curves, and the searches for lower electronic states (217 atoms): 424 s on one H100.", "HISS relaxation of the perfect supercell, and band edges in the primitive cell, in our DFT code (216 atoms): 29 s on one H100.", "r²SCAN in our DFT code: both charges' relaxations, the points of both curves, and the searches for lower electronic states (217 atoms): 3,412 s on 32 vCPUs (AMD EPYC 9755).", "r²SCAN relaxation of the perfect supercell, and band edges in the primitive cell, in our DFT code (216 atoms): 34 s on 32 vCPUs (AMD EPYC)."]}